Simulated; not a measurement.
{"formula": "LaCoSeO6", "space_group": "P312", "property": "surface energy and band edges", "of": {"face": "(1 0 -1 0)", "terminations": ["Co, with 2 O at 0.21 Å beneath it as cut", "LaO2, with Se at 1.37 Å beneath it as cut"]}, "method": {"name": "r²SCAN+U (U = 2.3 eV on Co) on a slab, with HSE06 for the band edges that are marked so", "program": "dft", "known_error": "In our tests on ten faces, ionisation energies were on average 0.4 eV off in HSE06 and 0.8 in r²SCAN, and up to 1.1 and 1.7 too low (MgO), and seven faces' affinities 0.3 and 0.4 eV off on average, and up to 0.9 and 1.2; the surface energy is untested. No slab in those tests had a U."}, "notes": ["The slab has no spin, so any moment that Co would take up at the face is left out.", "The band edges are the crystal's own, and leave out the face's states in the gap, which either side may hold.", "The cut breaks 7.8 Co–O (1.90 Å) and 7.8 La–O (2.43 Å) bonds per nm², for the two new faces together.", "The slab's two sides differ, so its energy and stress are their means, and any pair of numbers is in the order of the terminations.", "With a U, the d or f electrons at a face may have several states, and no other was sought.", "The slab is bare and stoichiometric. A learned potential (PET-OMat) chose its cut and starting positions, from which r²SCAN+U relaxed it, with its middle held. A reconstruction may have been missed.", "The remaining notes are on the crystal's structure and ground state.", "In a compound of low-spin Fe, Co or Ni without moments, the gap in r²SCAN+U can be too wide as well as too narrow."], "caution": "Some of these results are doubtful; see the notes after them.", "structure": {"cell": {"a": 4.898, "c": 5.225}, "sites": [["La", "1a", 0, 0, 0], ["Co", "1d", "1/3", "2/3", 0.5], ["Se", "1f", "2/3", "1/3", 0.5], ["O", "6l", 0.383, 0.0144, 0.6968]], "relaxed_in": "r²SCAN+U (U = 2.3 eV on Co)", "starting_structure": "a guess, made by putting other elements into another crystal's structure, and relaxing or resizing it with learned potentials", "slab": {"atoms": 45, "thickness_A": 21.2, "surface_cell": {"a": 4.9, "b": 5.23, "gamma": 90.0}}}, "values": {"mean_surface_energy_J_per_m2": 1.43, "ionisation_energy_eV": [6.8, 4.49], "electron_affinity_eV": [3.83, 1.52], "ionisation_energy_hse06_eV": [7.56, 5.22], "electron_affinity_hse06_eV": [3.25, 0.91], "filled_surface_states_above_valence_top_eV": 0.13, "empty_surface_states_below_conduction_bottom_eV": 0.9, "mean_tensile_surface_stress_averaged_over_directions_N_per_m": 0.0, "outer_atoms_move_out_from_slab_middle_A": [{"Co": -0.24}, {"O": -0.03, "La": -0.3}]}, "ground_state": {"method": "r²SCAN+U", "program": "dft", "energy_above_hull_meV_per_atom": 38, "magnetic_order": "none"}, "notes_on_the_results": {"notes": ["The band edges in HSE06 rest on its gap for the crystal, of 4.31 eV. If this gap lies between the filled and the empty d levels of Co, HSE06 may overstate it, since in pyrite it sets such levels over 1 eV farther apart than GW does (Zhang and Jiang, 2021, Front. Chem. 9, 747972)."]}, "run_times": {"this_property": ["The learned potential PET-OMat, first guess at the structure, which DFT may not use (9 atoms): 9 s on 4 vCPUs (Intel Xeon).", "The learned potential PET-OMat, screening and relaxations of candidate slabs, 4 runs (at most 128 atoms): from 83 s (1 face) to 6.5 min (13 faces) on 16 vCPUs (AMD EPYC), summing to 11 min.", "r²SCAN+U relaxation in a fixed cell, 6 runs (cell with vacuum): from 21 s (27 atoms, 16 k-points, 6 steps) to 1.9 min (81 atoms, 6 k-points, 9 steps) on 16 vCPUs (Intel Xeon), summing to 5.8 min.", "r²SCAN+U single point, 12 runs: from 22 s (45 atoms, 20 k-points, cell with vacuum) to 11 min (108 atoms, 48 k-points, cell with vacuum) on 16 vCPUs (Intel Xeon), summing to 24 min.", "r²SCAN+U single point, 9 runs: from 14 s (9 atoms, 126 k-points) to 52 s (27 atoms, 20 k-points, cell with vacuum) on 4 vCPUs (Intel Xeon), summing to 4.0 min.", "r²SCAN+U single point with band energies, 3 runs (cell with vacuum): from 46 s (45 atoms, 20 k-points, bands at 38 k-points) to 2.1 min (81 atoms, 9 k-points, bands at 16 k-points) on 16 vCPUs (Intel Xeon), summing to 4.9 min.", "r²SCAN+U single point with band energies, 2 runs (9 atoms, bands at 1 k-point): 6 s (96 k-points) and 6 s (81 k-points) on 4 vCPUs (Intel Xeon).", "HSE06 single point with band energies (9 atoms, 96 k-points, bands at 3 k-points): 21 s on 16 vCPUs (AMD EPYC).", "HSE06 single point, 3 runs (cell with vacuum): from 36 s (27 atoms, 9 k-points) to 73 s (45 atoms, 6 k-points) on 16 vCPUs (Intel Xeon), summing to 2.8 min.", "Together these used 13 vCPU-hours.", "These runs were for 5 cuts of its faces together."]}}